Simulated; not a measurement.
{"formula": "UO2(O2)·4H2O", "space_group": "C2/c", "property": "refractive index and optical absorption", "method": {"name": "r²SCAN+rVV10 by independent particles, moved to HSE06's gap, without excitons, local fields, phonons or spin–orbit coupling", "program": "dft", "known_error": "In our tests on 54 crystals with direct gaps over 1.2 eV, it missed the refractive index measured below the gap by 3% on average, while Abbe numbers were about a quarter too high, and absorption near the edge was often only half the measured."}, "notes": ["Local fields, which are strong in an O–O pair, would lower the index most along its bond, and can halve the birefringence.", "The onsets share the error of HSE06's gap.", "Coordinates of k are in the reciprocal axes of the conventional cell.", "The remaining notes are on the crystal's structure and ground state.", "Where empty 5f levels set the gap, that in r²SCAN+rVV10 can be far narrower than a hybrid functional's, and we haven't tested it against measurement.", "With spin–orbit coupling a gap in r²SCAN+rVV10 is usually too narrow, so it needn't be nearer the real one than the gap without."], "caution": "Some of these results are doubtful; see the notes after them.", "values": {"refractive_index_at_long_wavelengths": 1.68, "electronic_permittivity": 2.82, "refractive_index_at_589_nm": 1.71, "refractive_index_at_589_nm_by_polarisation": {"perpendicular to the bc plane": 1.62, "along b": 1.73, "along c": 1.76}, "birefringence_at_long_wavelengths": 0.109, "birefringence_at_589_nm": 0.132, "abbe_number": 33, "onset_of_direct_absorption_at_1_per_μm_eV": 4.23, "onset_above_band_gap_eV": 0.0, "onset_of_direct_absorption_at_10_per_μm_eV": 4.23, "direct_absorption_at_589_nm_per_μm": 0, "efficiency_of_an_ideal_solar_cell_0.5_μm_thick_by_direct_absorption_percent": 0.0}, "measured": ["Measured: refractive index 1.555 (studtite, at 589 nm, middle principal value).", "Measured: refractive index 1.545 (studtite, at 589 nm, least principal value).", "Measured: refractive index 1.68 (studtite, at 589 nm, greatest principal value).", "Measured: refractive index 1.533 (at 589 nm, least principal value)."], "structure": {"cell": {"a": 13.683, "b": 6.575, "c": 8.521, "beta": 123.86}, "sites": [["U", "4a", 0, 0, 0], ["O", "8f", 0.0167, 0.2564, 0.086], ["O", "8f", 0.0634, 0.1187, 0.8063], ["O", "8f", 0.1589, 0.4884, 0.955], ["O", "8f", 0.2084, 0.0621, 0.674], ["H", "8f", 0.0971, 0.4161, 0.4305], ["H", "8f", 0.1187, 0.3597, 0.8945], ["H", "8f", 0.2594, -0.0452, 0.1261], ["H", "8f", 0.2408, 0.4566, 0.1871]], "relaxed_in": "r²SCAN+rVV10", "starting_structure": "a measured one from the Crystallography Open Database"}, "ground_state": {"method": "r²SCAN+rVV10", "program": "dft", "energy_above_hull_meV_per_atom": 18, "magnetic_order": "none"}, "notes_on_the_results": {"notes": ["Every transition is moved up by 1.69 eV, which makes the least direct gap 4.23 eV, as in HSE06. That is also its band gap.", "The transition across r²SCAN+rVV10's least direct gap, at the zone-boundary point k = (0.5, 0.5, 0), is weak: its Kane energy 2|p|²/m is 0.22 eV, as a mean over polarisations. No transition at that point up to 3.0 eV higher has a mean Kane energy of 1 eV. But absorption is strong just above that gap, so the transition across the least direct gap doesn't describe the edge.", "Some polarisation reaches 1 per μm at 4.23 eV, and at 4.38 eV all of them do, a spread of 0.15 eV. The first polarisation lies along c and the last perpendicular to the bc plane, 89° apart.", "Up to 11 eV, the mean ε₂, smoothed, has 5 peaks, of which the lowest in energy and the most prominent are 1.5 at 4.3 eV, 1.4 at 5.9 eV, 1.0 at 7.8 eV and 1.9 at 9.1 eV.", "Local fields would lower the index and the absorption most for light polarised perpendicular to its chains. With an empty 5f shell, the real absorption can begin far under HSE06's gap. UO₃'s begins about 1 eV under it (Wei et al., Chem. Sci. 16, 6744, 2025), and uranyl salts absorb from 2.5 eV (Skrodzki et al., Sci. Rep. 8, 11629, 2018), though our HSE06 gives UO₂F₂ a gap of 5.0 eV. If p, d or f levels of uranium form a band edge, spin–orbit coupling mixes them, which can brighten a weak or forbidden transition, though not one that parity forbids, and can shrink the spread between polarisations. r²SCAN+rVV10 misplaces the f levels of uranium, so the transitions from or to them are unreliable.", "Spin–orbit coupling, which is left out, narrows the least direct gap by 0.21 eV, and may move the onsets by as much.", "A uranyl group also absorbs light from about 2.5 eV (Skrodzki et al., 2018, Sci. Rep. 8, 11629), by an excitation within the group, which a band gap leaves out."]}, "run_times": {"this_property": ["HSE06 single point with band energies (34 atoms, 36 k-points, bands at 5 k-points): 2.6 min on 16 vCPUs (AMD EPYC).", "r²SCAN+rVV10 single point with independent-particle optics, 2 runs (34 atoms, 60 k-points): 22 s (1 k-point for the optics, 72 empty bands) and 2.4 min (104 empty bands) on 16 vCPUs (AMD EPYC).", "Together these used 86 vCPU-minutes."]}}